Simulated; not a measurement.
{"material": "amorphous SiO₂/largely crystalline HfO₂ with an oxide layer of 50% Sn and 50% Te", "family": "dipole layers between amorphous silica and largely crystalline hafnia", "design": {"dopant": "Sn", "codopant": "Te", "share": 50}, "added_cations_1e14_per_cm2": {"Sn": 3.63, "Te": 3.63}, "method": "Learned potentials made this structure. NEP89 quenched the two films, and PET-MAD relaxed them, and then, with every mass set to 25 u, melted the middle of the stack at 5000 K, held it at 3200 K for 4.5 ps, cooled it to 1400 K in 9 ps and then to 100 K, and relaxed it. r²SCAN at 500 eV (PAW, Γ point, dipole correction) then relaxed it for up to 12 steps, towards 0.12 eV/Å. Atoms tagged 0 stayed where the potentials put them, and those tagged 2 moved as one body. The undoped stacks' and crystalline oxides' values were calculated beforehand in the DFT code, with the same PAW files. A threshold shift is the vacuum step of a blank, which is the same stack with a layer of HfO₂, less this stack's.", "check_against_measurements": "This method missed its check: for six elements, differences between mean shifts were 0.32 V off, where 0.25 was allowed and predicting no change gives 0.44. That supports a large change's direction, and not its size. The other quantities are unchecked. No measured shift was compared for Sn. No measured shift was compared for Te.", "limits": "There is no silicon channel, gate metal or fixed charge, and the layer was put at the interface by hand. The potentials have no explicit long-range electrostatics. PET-MAD's energies favour large dipoles more than r²SCAN's do, so it probably exaggerates differences between layers. The slab's free faces can set its gap. The melt's height is fixed by an assumed volume for each oxide, which the added thickness mostly repeats.", "note": "This is one small glass. Its step scatters from glass to glass by 0.6 to 1.2 V, depending on the layer, so only the mean of many is a prediction. A state's shares are as the DFT code divides it among the atoms, and another division would give other shares.", "zero_of_the_shifts": "The blank only adds HfO₂ to HfO₂, which should shift nothing, yet its vacuum step lies 0.26 ± 0.05 V from that of the stack with no layer, for an unknown cause. So the zero of these shifts is unsure by about that much, and those from the blank were mostly more negative than the measured ones.", "threshold_shift_of_all_cells_V": {"mean": -0.39, "standard_error": 0.078, "cells": 126, "mean_from_the_stack_with_no_layer": -0.134}, "left_out_of_the_mean_because": "the gap was under 0.2 eV", "r2SCAN": {"vacuum_step_hafnia_less_silica_eV": -0.222, "slab_gap_eV": 0.019, "highest_filled_state_shares": {"O": 0.87, "Si": 0.01, "Hf": 0.03, "Te": 0.01, "Sn": 0.08}, "lowest_empty_state_shares": {"O": 0.62, "Si": 0.02, "Hf": 0.01, "Te": 0.03, "Sn": 0.31}, "threshold_shift_V": -1.468, "largest_force_left_eV_per_angstrom": 0.111, "dopants": {"Sn": {"effective_coordination_number": 4.29, "oxygen_bond_angstrom": 2.01, "share_of_its_oxygens_on_Si": 0.25, "share_of_its_oxygens_on_Hf": 0.5}, "Te": {"effective_coordination_number": 3.14, "oxygen_bond_angstrom": 1.892, "share_of_its_oxygens_on_Si": 0.18, "share_of_its_oxygens_on_Hf": 0.36}}, "Si_O_Si_bridges": 45, "oxygens_on_one_Si": 6, "O_O_bonds": 0}, "structure_from_the_learned_potentials": {"cell_angstrom": [10.5, 10.5, 30.0], "elements": "O O O O O O O O O Si O O Si Si O Si Si Si O O O O O O O Si O O O O O Si O O O O O O O O O O Si Si Si O Si O O O Si O O O Si Si O O Si Si Si O Si O Si Si O O Si O Si Si O Hf O O O O O O O Hf Hf O O O Hf Hf O Hf O O O Hf Hf O Hf O O O Hf O O O O O O Hf O O O O Hf O O Hf O Hf Hf O O O O Hf O Hf O O O O O Hf O Hf Hf O Hf Hf O Hf O Hf O O O Te O O O Sn O O O O Te Te Sn O O O O Te O Sn Sn O O O", "tags": "100100010010101110101101110110001101111000110010000000101110111110110000222121121221112121122211111112121211212221111122122112111222221221222122111111111111111111111111", "positions_angstrom": [[9.363, 1.998, 11.8], [7.977, 2.748, 7.02], [0.426, 9.484, 7.602], [2.487, 4.698, 12.494], [2.584, 2.646, 5.892], [4.185, 0.449, 6.353], [9.515, 9.741, 5.415], [1.692, 5.691, 10.119], [2.039, 4.202, 7.918], [7.746, 1.691, 8.215], [0.196, 9.544, 12.141], [6.371, 1.012, 7.758], [2.1, 0.698, 9.542], [0.568, 9.525, 5.975], [4.216, 2.535, 12.358], [5.231, 4.782, 9.724], [1.207, 4.886, 11.46], [9.56, 9.828, 8.39], [5.063, 0.613, 10.389], [1.297, 8.131, 5.478], [8.563, 6.047, 10.285], [2.808, 1.8, 10.457], [8.597, 4.931, 5.778], [8.851, 7.828, 12.067], [7.589, 1.994, 9.827], [0.428, 1.9, 11.436], [0.085, 3.268, 6.39], [7.589, 5.623, 12.683], [5.461, 5.572, 11.101], [8.351, 9.051, 7.634], [9.152, 0.88, 8.219], [5.559, 10.349, 7.011], [0.598, 0.87, 10.142], [10.373, 5.609, 12.136], [2.138, 6.81, 7.654], [2.895, 9.794, 9.643], [9.677, 9.05, 9.791], [6.854, 1.864, 12.412], [2.783, 9.673, 12.971], [9.245, 4.48, 8.362], [2.243, 1.184, 8.044], [7.773, 6.522, 7.729], [8.86, 6.228, 11.851], [3.711, 3.828, 13.197], [9.147, 3.828, 6.854], [1.614, 5.299, 5.595], [4.347, 2.012, 10.83], [8.038, 7.598, 5.392], [1.598, 0.23, 5.642], [6.657, 4.666, 8.989], [1.607, 3.85, 6.4], [4.051, 5.562, 8.912], [10.165, 6.702, 6.758], [6.602, 9.758, 5.871], [7.942, 1.405, 11.316], [1.216, 6.734, 6.319], [1.127, 5.78, 17.16], [9.548, 9.428, 16.738], [4.548, 9.662, 9.74], [2.69, 1.112, 6.475], [5.94, 5.822, 12.638], [5.059, 4.701, 13.464], [9.339, 9.197, 11.356], [4.858, 8.49, 10.752], [1.282, 10.228, 13.168], [8.066, 5.465, 8.91], [4.847, 3.237, 9.927], [5.421, 7.255, 13.14], [8.619, 6.443, 6.356], [5.19, 9.317, 8.243], [2.451, 5.576, 8.666], [8.099, 9.102, 6.022], [5.548, 3.959, 22.79], [4.079, 7.46, 24.178], [2.783, 2.213, 24.553], [8.989, 5.447, 16.527], [5.225, 9.209, 24.603], [6.96, 5.639, 20.954], [8.134, 10.284, 11.413], [8.078, 3.961, 22.6], [7.092, 7.478, 19.116], [6.665, 5.709, 23.081], [1.414, 2.212, 23.078], [9.791, 0.457, 18.893], [9.491, 2.22, 20.698], [9.454, 2.329, 17.12], [1.416, 9.211, 23.075], [0.55, 5.773, 19.213], [10.477, 2.209, 24.604], [3.131, 0.441, 20.441], [4.249, 5.743, 20.697], [2.784, 9.214, 24.55], [2.782, 5.716, 24.552], [4.079, 0.459, 24.18], [8.425, 4.036, 20.464], [1.762, 0.456, 18.95], [3.196, 3.984, 20.458], [7.323, 0.029, 18.841], [1.859, 3.878, 19.005], [0.042, 7.345, 14.985], [8.427, 0.607, 17.245], [2.829, 7.461, 22.593], [1.676, 9.247, 20.971], [5.224, 5.709, 24.603], [1.82, 7.601, 19.003], [8.033, 5.712, 24.557], [4.168, 2.192, 20.626], [5.753, 9.12, 19.238], [0.298, 3.962, 22.791], [6.95, 9.269, 20.994], [0.3, 7.462, 22.79], [10.477, 9.211, 24.603], [9.33, 7.461, 24.183], [9.53, 9.252, 20.762], [6.942, 2.197, 20.631], [5.782, 5.817, 19.198], [4.682, 0.374, 18.965], [0.505, 9.2, 19.316], [4.077, 3.959, 24.181], [8.079, 0.461, 22.599], [4.781, 4.025, 19.023], [8.035, 2.213, 24.558], [8.08, 7.46, 22.599], [0.488, 2.274, 19.28], [1.72, 5.733, 20.907], [6.666, 2.211, 23.083], [4.556, 7.462, 18.91], [7.454, 3.571, 15.044], [4.22, 9.198, 20.724], [2.828, 0.462, 22.594], [5.551, 0.461, 22.791], [9.331, 0.46, 24.182], [0.3, 0.461, 22.787], [1.414, 5.713, 23.077], [3.162, 7.468, 20.46], [5.225, 2.21, 24.608], [6.667, 9.211, 23.08], [8.367, 0.451, 20.51], [5.553, 7.46, 22.79], [9.329, 3.96, 24.185], [8.034, 9.214, 24.556], [8.458, 7.472, 20.509], [2.826, 3.961, 22.596], [10.476, 5.711, 24.605], [3.968, 2.352, 17.199], [3.462, 1.637, 15.62], [5.073, 1.132, 14.771], [7.737, 7.711, 15.276], [3.161, 3.311, 14.642], [5.534, 2.18, 18.979], [6.024, 9.038, 17.118], [7.988, 0.46, 15.214], [9.908, 4.042, 19.013], [0.784, 3.409, 11.02], [5.984, 7.547, 15.974], [0.138, 5.549, 15.638], [6.874, 1.849, 14.389], [1.226, 1.331, 12.731], [7.364, 4.39, 18.749], [6.818, 2.099, 17.388], [0.668, 10.019, 14.649], [9.396, 8.965, 14.925], [9.529, 5.737, 20.768], [3.594, 7.859, 12.216], [8.001, 3.761, 16.963], [6.094, 5.987, 17.05], [9.867, 7.484, 18.99], [1.653, 2.174, 20.962]]}, "structure_after_r2SCAN": {"cell_angstrom": [10.5, 10.5, 30.0], "elements": "O O O O O O O O O Si O O Si Si O Si Si Si O O O O O O O Si O O O O O Si O O O O O O O O O O Si Si Si O Si O O O Si O O O Si Si O O Si Si Si O Si O Si Si O O Si O Si Si O Hf O O O O O O O Hf Hf O O O Hf Hf O Hf O O O Hf Hf O Hf O O O Hf O O O O O O Hf O O O O Hf O O Hf O Hf Hf O O O O Hf O Hf O O O O O Hf O Hf Hf O Hf Hf O Hf O Hf O O O Te O O O Sn O O O O Te Te Sn O O O O Te O Sn Sn O O O", "tags": "100100010010101110101101110110001101111000110010000000101110111110110000222121121221112121122211111112121211212221111122122112111222221221222122111111111111111111111111", "positions_angstrom": [[9.419, 2.1, 11.783], [7.977, 2.748, 7.02], [0.426, 9.484, 7.602], [2.54, 4.821, 12.496], [2.584, 2.646, 5.892], [4.185, 0.449, 6.353], [9.515, 9.741, 5.415], [1.713, 5.749, 10.122], [2.039, 4.202, 7.918], [7.746, 1.691, 8.215], [0.266, 9.555, 12.149], [6.371, 1.012, 7.758], [2.108, 0.717, 9.541], [0.568, 9.525, 5.975], [4.164, 2.553, 12.373], [5.239, 4.81, 9.729], [1.241, 4.948, 11.467], [9.56, 9.828, 8.39], [5.072, 0.631, 10.408], [1.297, 8.131, 5.478], [8.571, 6.067, 10.278], [2.833, 1.832, 10.416], [8.597, 4.931, 5.778], [8.873, 7.876, 12.057], [7.603, 2.004, 9.83], [0.474, 1.961, 11.412], [0.085, 3.268, 6.39], [7.602, 5.687, 12.674], [5.458, 5.65, 11.091], [8.351, 9.051, 7.634], [9.152, 0.88, 8.219], [5.559, 10.349, 7.011], [0.611, 0.911, 10.135], [10.397, 5.663, 12.126], [2.138, 6.81, 7.654], [2.906, 9.81, 9.667], [9.688, 9.087, 9.808], [6.922, 1.991, 12.437], [2.869, 9.7, 12.848], [9.245, 4.48, 8.362], [2.243, 1.184, 8.044], [7.773, 6.522, 7.729], [8.882, 6.281, 11.837], [3.712, 3.863, 13.213], [9.147, 3.828, 6.854], [1.614, 5.299, 5.595], [4.353, 2.04, 10.852], [8.038, 7.598, 5.392], [1.598, 0.23, 5.642], [6.657, 4.666, 8.989], [1.607, 3.85, 6.4], [4.051, 5.562, 8.912], [10.165, 6.702, 6.758], [6.602, 9.758, 5.871], [7.988, 1.488, 11.342], [1.216, 6.734, 6.319], [1.313, 6.088, 17.15], [9.73, 9.677, 16.734], [4.554, 9.707, 9.722], [2.69, 1.112, 6.475], [5.965, 5.808, 12.628], [5.104, 4.688, 13.442], [9.382, 9.252, 11.377], [4.896, 8.511, 10.727], [1.359, 10.285, 13.126], [8.066, 5.465, 8.91], [4.878, 3.272, 9.983], [5.411, 7.249, 13.182], [8.619, 6.443, 6.356], [5.19, 9.317, 8.243], [2.451, 5.576, 8.666], [8.099, 9.102, 6.022], [5.871, 4.298, 22.809], [4.402, 7.798, 24.196], [3.106, 2.551, 24.571], [9.181, 5.716, 16.456], [5.548, 9.548, 24.622], [7.294, 5.985, 20.955], [8.207, 10.367, 11.473], [8.401, 4.299, 22.619], [7.4, 7.81, 19.119], [6.988, 6.048, 23.1], [1.737, 2.551, 23.096], [10.092, 0.832, 18.854], [9.812, 2.539, 20.735], [9.653, 2.682, 16.958], [1.738, 9.55, 23.094], [0.849, 6.06, 19.236], [10.799, 2.548, 24.623], [3.441, 0.77, 20.473], [4.571, 6.09, 20.737], [3.107, 9.552, 24.569], [3.105, 6.054, 24.57], [4.401, 0.798, 24.199], [8.732, 4.352, 20.473], [2.074, 0.798, 18.956], [3.505, 4.332, 20.502], [7.626, 0.344, 18.848], [2.155, 4.219, 19.043], [0.19, 7.54, 14.964], [8.703, 0.942, 17.235], [3.151, 7.8, 22.612], [1.999, 9.58, 20.959], [5.546, 6.047, 24.622], [2.112, 7.918, 18.998], [8.356, 6.051, 24.575], [4.485, 2.522, 20.67], [6.055, 9.471, 19.272], [0.621, 4.3, 22.81], [7.277, 9.596, 20.997], [0.622, 7.8, 22.809], [10.8, 9.55, 24.622], [9.652, 7.799, 24.202], [9.855, 9.596, 20.748], [7.263, 2.533, 20.633], [6.078, 6.136, 19.248], [4.97, 0.723, 18.96], [0.811, 9.545, 19.318], [4.4, 4.297, 24.2], [8.402, 0.799, 22.617], [5.07, 4.355, 19.066], [8.358, 2.551, 24.576], [8.403, 7.798, 22.617], [0.812, 2.595, 19.338], [2.044, 6.074, 20.914], [6.989, 2.55, 23.102], [4.86, 7.799, 18.936], [7.508, 3.852, 15.035], [4.541, 9.538, 20.743], [3.151, 0.8, 22.613], [5.873, 0.8, 22.81], [9.654, 0.798, 24.2], [0.623, 0.799, 22.806], [1.736, 6.051, 23.096], [3.462, 7.805, 20.489], [5.548, 2.548, 24.626], [6.989, 9.549, 23.099], [8.678, 0.774, 20.525], [5.875, 7.798, 22.808], [9.651, 4.299, 24.203], [8.357, 9.552, 24.574], [8.773, 7.796, 20.528], [3.149, 4.3, 22.615], [10.798, 6.05, 24.624], [4.321, 2.811, 17.146], [3.646, 1.862, 15.786], [5.176, 1.375, 14.787], [7.89, 7.932, 15.286], [3.133, 3.389, 14.65], [5.841, 2.52, 19.04], [6.287, 9.343, 17.126], [8.159, 0.741, 15.226], [10.191, 4.326, 18.998], [0.873, 3.464, 11.024], [6.18, 7.837, 16.042], [0.348, 5.762, 15.646], [6.991, 2.089, 14.434], [1.309, 1.364, 12.67], [7.642, 4.703, 18.755], [7.069, 2.388, 17.427], [0.888, 10.124, 14.644], [9.56, 9.16, 14.957], [9.853, 6.052, 20.753], [3.779, 8.013, 12.266], [8.167, 4.064, 16.928], [6.344, 6.286, 17.079], [10.169, 7.814, 18.991], [1.983, 2.502, 20.977]]}, "run_times": ["melt and quench of 2 cells with the learned potential PET-MAD, 64 runs (168 atoms): 2,907 to 5,144 s each on 4 vCPUs (AMD EPYC).", "r²SCAN relaxation, 128 runs (168 atoms): 144 to 926 s each on 16 vCPUs (AMD EPYC, Intel Xeon).", "HSE06 single point, 4 runs (168 atoms): 432 to 620 s each on 16 vCPUs (AMD EPYC)."]}